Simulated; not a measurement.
{"formula": "BaCeO3", "space_group": "Pm-3m", "property": "refractive index and optical absorption", "method": {"name": "r²SCAN by independent particles, moved to HSE06's gap, without excitons, local fields, phonons or spin–orbit coupling", "program": "dft", "known_error": "In our tests on 54 crystals with direct gaps over 1.2 eV, it missed the refractive index measured below the gap by 3% on average, while Abbe numbers were about a quarter too high, and absorption near the edge was often only half the measured."}, "notes": ["r²SCAN misplaces the f levels of Ce, so the transitions from or to them are unreliable.", "The onsets share the error of HSE06's gap. In our three tests on gaps that end in an empty f level, HSE06 without spin–orbit coupling lay 0 to 1.1 eV above the measured optical gap.", "The remaining notes are on the crystal's structure and ground state.", "The gap in r²SCAN is typically 20 to 30% too narrow, by our tests."], "caution": "Some of these results are doubtful; see the notes after them.", "values": {"refractive_index_at_long_wavelengths": 2.03, "electronic_permittivity": 4.11, "refractive_index_at_589_nm": 2.08, "abbe_number": 29, "onset_of_direct_absorption_at_1_per_μm_eV": 4.92, "onset_above_band_gap_eV": 0.65, "onset_of_direct_absorption_at_10_per_μm_eV": 5.06, "direct_absorption_at_589_nm_per_μm": 0, "efficiency_of_an_ideal_solar_cell_0.5_μm_thick_by_direct_absorption_percent": 0.0}, "structure": {"cell": {"a": 4.444}, "sites": [["Ba", "1a", 0, 0, 0], ["Ce", "1b", 0.5, 0.5, 0.5], ["O", "3c", 0, 0.5, 0.5]], "relaxed_in": "r²SCAN", "starting_structure": "a calculated one from the Materials Project"}, "ground_state": {"method": "r²SCAN", "program": "dft", "energy_above_hull_meV_per_atom": 48, "magnetic_order": "none"}, "notes_on_the_results": {"notes": ["Every transition is moved up by 1.81 eV, which makes the least direct gap 4.49 eV, as in HSE06. The band gap in HSE06 is 4.27 eV, and without phonons nothing is absorbed between the two.", "The transition across r²SCAN's least direct gap, at Γ, is forbidden or nearly so: its Kane energy 2|p|²/m is under 0.01 eV. No transition at that point up to 3.0 eV higher has a mean Kane energy of 1 eV.", "Direct absorption that is under 1 per μm, but can still matter in a thick piece, begins at the least direct gap of 4.49 eV.", "Up to 11 eV, the mean ε₂, smoothed by 0.1 eV, has peaks of 7.6 at 6.0 eV, 3.1 at 6.8 eV, 6.5 at 9.0 eV and 3.7 at 10.6 eV.", "Spin–orbit coupling, which is left out, narrows the least direct gap by 0.21 eV, and may move the onsets by as much.", "The remaining notes are on the crystal's structure and ground state.", "The crystal lies 48 meV per atom above another structure of this formula, a measured one (COD 2106625) in space group Pnma."]}, "run_times": {"this_property": ["HSE06 single point with band energies (5 atoms, 5×5×5 k-mesh, bands at 3 k-points): 29 s on 16 vCPUs (AMD EPYC).", "r²SCAN single point with independent-particle optics (5 atoms, 256 k-points, 56 bands, k·p interpolation between the k-points): 22 s on 4 vCPUs (AMD EPYC).", "r²SCAN single point with independent-particle optics (5 atoms, 256 k-points, 1 k-point for the optics, 27 empty bands): 6 s on 4 vCPUs (AMD EPYC).", "Together these used 9.6 vCPU-minutes."]}}